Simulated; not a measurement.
{"formula": "Yb2AlSbO6", "space_group": "I4/m", "property": "relaxed structure and formation energy", "method": {"name": "r²SCAN", "program": "our DFT code", "known_error": "On oxides and halides in our tests, it missed measured formation enthalpies by 0.07 eV per atom and volumes by 1% on average. Its competing phases and elements may have used any of our builds. Put on one zero, their energies agreed within 0.13 meV per atom in nine of ten, but about one magnetic run in fifty ended in another state."}, "notes": ["A learned potential took the relaxation's first steps, and DFT finished it. No distortion of lower symmetry was looked for, except any that an order of spins or orbitals brings, so the crystal may be unstable against one.", "The values with spin–orbit coupling rest on a further run, with no atom moved and the spins started along c. All the others leave it out. In our tests on six compounds, our DFT code and VASP differed by 0.01 eV per atom on average in the coupling's effect on the formation energy.", "The hull is built from a list of measured and predicted phases of these elements, in the same method. Most of those were relaxed by a learned potential and then loosely by DFT, which in a few left the potential's cell as it was.", "A label such as O1 counts that element's sites, in the structure's order.", "The formation energy is relative to fcc Yb, fcc Al, rhombohedral Sb and O₂ molecules.", "Our list of phases has no other structure of this formula, so none was compared.", "r²SCAN binds trivalent Yb too weakly, by about 0.6 eV for each Yb atom beyond its usual error, and divalent YbCl₂ by 0.4, in our tests against measurement.", "r²SCAN can give a metal moments that are too large, or that the real one lacks, and can choose the wrong order."], "caution": "Some of these results are doubtful; see the notes after them.", "values": {"formation_energy_eV_per_atom": -2.702, "energy_above_hull_meV_per_atom": 263, "cohesive_energy_eV_per_atom": 5.42, "band_gap_eV": 0.0, "states_at_fermi_level_per_eV_per_atom": null, "unenhanced_sommerfeld_coefficient_mJ_per_K2_per_mol_of_atoms": null, "density_g_per_cm3": 8.64, "volume_Å3_per_atom": 11.35, "magnetic_order": "ferromagnetic", "kind_of_order_is_decided_in_this_method": false, "net_moment_μB_per_formula_unit": 0.19, "formation_energy_with_spin_orbit_eV_per_atom": -2.687, "band_gap_with_spin_orbit_eV": 0.0, "states_at_fermi_level_with_spin_orbit_per_eV_per_atom": null, "dimensions_of_bonding": 3, "is_polar": false, "nearest_neighbours_Å": {"Al–O": 1.91, "Sb–O": 2.0, "Yb–O": 2.44}, "neighbours": {"Yb": "12 O (4 at 2.44, 4 at 2.69 and 4 at 3.06 Å) [distorted YbO₁₂ cuboctahedron]", "Al": "6 O at 1.91 Å [AlO₆ octahedron]", "Sb": "6 O at 2.00 Å [SbO₆ octahedron]", "O1": "1 Al at 1.91 Å, 1 Sb at 2.00 Å (Al–O–Sb 180°) and 4 Yb at 2.69 Å", "O2": "1 Al at 1.91 Å, 1 Sb at 2.00 Å (Al–O–Sb 154°) and 4 Yb (2 at 2.44 and 2 at 3.06 Å)"}, "shortest_distances_of_other_pairs_Å": {"Yb–Al": 3.33, "Yb–Sb": 3.33, "Yb–Yb": 3.81, "Al–Sb": 3.81}, "lowest_mixture_of_other_formulas": [{"formula": "Yb3SbO7", "space_group": "Cmcm", "share_of_atoms": 0.44, "formation_energy_eV_per_atom": -2.952, "structure_is_by_analogy": true}, {"formula": "Yb3Al5O12", "space_group": "Ia-3d", "share_of_atoms": 0.4, "formation_energy_eV_per_atom": -3.418, "structure_is_from": "the Materials Project"}, {"formula": "Yb3Sb5O12", "space_group": "I-43m", "share_of_atoms": 0.133, "formation_energy_eV_per_atom": -2.24}, {"formula": "Sb", "share_of_atoms": 0.027}], "energy_above_that_mixture_meV_per_atom": 263}, "structure": {"cell": {"a": 5.388, "c": 7.822}, "sites": [["Yb", "4d", 0, 0.5, 0.25], ["Al", "2a", 0, 0, 0], ["Sb", "2b", 0, 0, 0.5], ["O", "4e", 0, 0, 0.2444], ["O", "8h", 0.1853, 0.3026, 0]], "relaxed_in": "r²SCAN", "before_relaxation": {"source": "a calculated one from the Alexandria database", "space_group": "I4/m", "cell": {"a": 5.336, "c": 7.77}, "sites": [["Yb", "4d", 0, 0.5, 0.25], ["Al", "2a", 0, 0, 0], ["Sb", "2b", 0, 0, 0.5], ["O", "4e", 0, 0, 0.2453], ["O", "8h", 0.1837, 0.306, 0]]}}, "notes_on_the_results": {"notes": ["Through its 12 O, Yb shares faces with 6 Yb, 4 Al and 4 Sb, and corners with 12 Yb. Through its 6 O, Al shares faces with 8 Yb, and corners with 6 Sb. Through its 6 O, Sb shares faces with 8 Yb, and corners with 6 Al.", "The magnetic order is undecided, since no order with opposed spins was tried.", "It has no gap, as the valence and conduction bands overlap, by at least 0.21 eV. r²SCAN puts ytterbium's filled 4f states too high, which often closes a gap, and then makes its magnetic order unreliable. In that functional the crystal's electrons nearly fill whole bands, so the real one may well be a semiconductor.", "Its moment on Yb probably comes from its 4f states lying too high, since divalent Yb has none.", "No value is given for the states at the Fermi level or the Sommerfeld coefficient, since the states vary too steeply with energy there for an average to describe them."]}, "run_times": {"relaxation_and_ground_state": ["The learned potential PET-MAD, first guess at the structure, which DFT may not use (10 atoms): 17 s on 4 vCPUs (Intel Xeon).", "Our DFT code, r²SCAN single point, 3 runs (10 atoms, spin-polarised): from 17 s to 27 s (both of those: 6×6×6 k-mesh, light settings) on 4 vCPUs (Intel Xeon), summing to 66 s.", "Our DFT code, r²SCAN single point (10 atoms, 9×9×9 k-mesh, spin-polarised): 36 s on 16 vCPUs (Intel Xeon).", "Our DFT code, r²SCAN relaxation (10 atoms, 7×7×7 k-mesh, spin-polarised, 7 steps): 72 s on 16 vCPUs (Intel Xeon).", "Our DFT code, r²SCAN single point, 2 runs (10 atoms): 11 s (6×6×6 k-mesh, light settings) and 23 s (9×9×9 k-mesh) on 4 vCPUs (Intel Xeon).", "Our DFT code, r²SCAN single point with band energies (10 atoms, 9×9×9 k-mesh, bands at 242 k-points, spin-polarised): 38 s on 16 vCPUs (Intel Xeon).", "Our DFT code, r²SCAN single point with density of states (10 atoms, 6×6×6 k-mesh, 12×12×12 k-mesh for the density of states, spin-polarised): 20 s on 16 vCPUs (Intel Xeon).", "Our DFT code, r²SCAN+SOC single point with density of states (10 atoms, 6×6×6 k-mesh, 12×12×12 k-mesh for the density of states): 65 s on 16 vCPUs (Intel Xeon).", "Together these used 69 vCPU-minutes."]}}